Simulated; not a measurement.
{"step": "Ru(C2H5)Cp(CO)2* → Ru(cyclo[CCHCHCHCH])(C2H5)(CO)2* + H*", "covered_by": "NH*, 15 in the cell, or 8.9 a nm²", "abbreviations": {"Cp": "cyclopentadienyl, C5H5"}, "face": "Ru(10-15)", "about": "Part of a network of reactions for the thermal atomic layer deposition of Ru on itself. The slab was cut from the crystal at rev-vdW-DF2's lattice (a = 2.711, c = 4.276 Å), and is 7.2 Å thick, with its lowest 50% of atoms held. It has narrow (0001) terraces, between steps of both close-packed sorts. In rev-vdW-DF2's tests of this slab with Cl, CO and an adatom, a finer k-mesh than the energies' moved an energy of adsorption by up to 0.01 eV (0.6%), a wider cell (where the site was the same) by 0.01 eV (0.6%), and more held layers by 0.13 eV (7.0%), where the percentages are of those energies' mean size.", "method": "Plane-wave PAW DFT in our DFT code. rev-vdW-DF2 made the structures and vibrations, from starts that learned potentials proposed, and r²SCAN+rVV10, optB88-vdW and RPBE are single points on those structures. optB88-vdW is close kin to rev-vdW-DF2, so their agreement shows little. RPBE has no dispersion, so it binds large fragments too weakly, to the slab and to each other. A star marks what is adsorbed. Energies are electronic, with no zero-point energy unless they say so. PET-MAD ran with D3 dispersion. The slab is Ru100, with its lowest 50 atoms held, in a cell of 1.69 nm² by 27.5 Å, with a dipole correction. Its k-mesh is 2×2 shifted for structures and 2×2 shifted for energies, which are extrapolated from a Gaussian smearing of 0.2 eV. Each energy had a search for lower electronic states. rev-vdW-DF2's also tested for a magnet, and the other methods have spin only where it found one. In a bond or a structure the slab's atoms are marked (s) and the layer's (l), and z is from the slab's highest atom under the layer alone. Atoms count as bonded within 1.22 times the sum of their covalent radii plus 0.1 Å, and hollows of different stacking aren't told apart. Wavenumbers are with the slab held still, so by the reduced mass the stretch of a bond to one of its atoms is too low, by up to about half where that atom is much the lighter. The layer is held still too, so the stretch of a heavy atom's bond to one of its light atoms can be several times too low. The layer's copies are spectators, and whatever the equation names is added to them. Every structure has that same count, which stay whole on the slab but are arranged anew, and its energy is taken against the layer alone, as its own search arranged it, which needn't be the lowest way. What is added can squeeze the spectators into the rest of a small cell, which can cost more than on a wide face at this coverage. Only a metal atom that is added, bare or in a complex, may bond to spectators, and not if one of its ligands is their like. Any other bond to one counts as another species, and so as another step. Whether such a layer would form, or last at a process's temperature, isn't tested here. Each reactant and product is at its lowest found, in a cell of its own with the whole layer. But Ru(C2H5)Cp(CO)2* was sought by landing the free molecule, so a lower form may lie behind a barrier. A path may pass through such a form, and the values still count from the given one.", "the_layer_alone_in_rev-vdW-DF2": {"copies_by_their_bonds": {"N to 3 Ru": 11, "N to 2 Ru": 2, "N to 4 Ru": 2}}, "search": "The learned potential PET-MAD began 18 scans and 40 guesses with the bonds half made, tried tops in 64 further arrangements of the spectators, and refined the lowest. DFT tried 3 of its lowest paths, and a lower one may exist. Moves between sites, of the spectators too, are taken to be faster than the step.", "known_errors": ["Against 15 barriers of small molecules on Ru, Rh, Ir and NiAl, derived from measurements (three are those of functionals that match molecular beams, one of them RPBE), the mean absolute error was 0.41 eV (46% of the mean size) in rev-vdW-DF2, 0.50 (55%) in r²SCAN+rVV10, 0.35 (39%) in optB88-vdW and 0.16 (18%) in RPBE. On average rev-vdW-DF2 put the 7 from the gas 0.56 eV (77%) too low, the 5 splittings on the surface 0.29 eV (31%) too low and the 3 recombinations 0.28 eV (22%) too high. In rev-vdW-DF2, 29 differences between them of over 0.2 eV (0.87 on average) were 58% off, and 86% had the right sign. So rev-vdW-DF2 missed our pass mark (0.2 eV and 25%, with differences under 50% off and 85% right in sign). RPBE met it. Trends between faces are barely tested. No measured case had a halogen, a precursor or a large ligand, or was on Mo or a silicide.", "In all 26 whole reactions that were checked against tabulated enthalpies (of metal halides, carbonyls and RuO₄), all four methods put the way from the gaseous precursor to the film too far uphill, by a mean 1.6 to 1.9 eV a molecule (47% to 57% of the mean size). Their spread doesn't show this error, and how it's shared among the steps is unknown.", "That check is of clean faces. Among spectators only two values were checked, water's binding among O on Ru and CO's barrier to burning among O on Rh (with 0.44 of a layer, against the measured 0.5), and the mean absolute error was 0.18 eV (20% of the mean size) in rev-vdW-DF2, 0.33 (37%) in r²SCAN+rVV10, 0.18 (21%) in optB88-vdW and 0.27 (30%) in RPBE. These are too few for a pass.", "A lower arrangement may exist. A fragment that is no step's reactant has seldom had such a start.", "Of 161 random states and tops on covered faces, a search twice as long from another seed found one lower by over 0.1 eV for 29 (18%), by 1.12 eV at most, and only a higher one for 25. It found one for 1 of the 2 that had none.", "In 14 random cases with no spin in the narrower cells, VASP's r²SCAN+rVV10 gave the saddles' heights over their two ends within 0.008 eV of this program's on average (1.0% of their mean size), and 0.04 eV at worst."], "outcome": "The top is a saddle that was converged on DFT's forces, with a negative curvature along its mode. DFT relaxations from its two sides gave the structures before and after it. Those could stop at 0.05 eV/Å, so either may be a shelf and no true minimum.", "top_above_the_reactants_eV": {"covered": {"rev-vdW-DF2": 1.09, "r²SCAN+rVV10": 1.1, "optB88-vdW": 1.15, "RPBE": 1.05, "range": "0.10 eV, 9% of their mean size (0.06 eV without RPBE)"}}, "top_above_the_free_molecule_eV": {"covered": {"rev-vdW-DF2": -0.54, "r²SCAN+rVV10": -0.95, "optB88-vdW": -0.4, "RPBE": 2.38, "range": "3.33 eV, 312% of their mean size (0.55 eV without RPBE)", "signs": "differ, but only by RPBE's"}, "clean": {"rev-vdW-DF2": -3.14, "r²SCAN+rVV10": -3.68, "optB88-vdW": -2.9, "RPBE": -0.31}}, "rise_of_the_top_from_the_clean_face_eV": {"rev-vdW-DF2": 2.6, "r²SCAN+rVV10": 2.73, "optB88-vdW": 2.5, "RPBE": 2.69, "range": "0.23 eV, 9% of their mean size (0.23 eV without RPBE)", "signs": "agree"}, "entrance": "PET-MAD pressed the molecule through the layer onto the slab and lifted it off in several ways, and DFT relaxed only the highest point of the lowest one or two, with the height of its centre held and springs that keep its bonds from stretching far, which can raise it. A point whose layer then moved by over 0.8 Å is passed over, so the easiest way in may be lower. It lay 3.9 Å from the slab, and at -0.23 eV against the free molecule in rev-vdW-DF2. So no clear barrier over the gas was seen, but the potential may hide one further in.", "rates": {"about": "By transition-state theory, at kT/h over the highest in free energy of the top and the two sides, with no tunnelling, diffusion or count of equivalent paths. Where two fragments meet, a constant is per site, and is to be multiplied by both coverages. The adsorbate's atoms vibrate harmonically on a rigid slab, with imaginary modes and those under 50 cm⁻¹ raised to that, which understates the entropy of what is loosely bound. They leave out the layer's own vibrations and the entropy of its arrangements. The products apart have no energy here, so no rise to them is counted.", "°C": [200, 300, 400], "forward": {"rev-vdW-DF2_zero_point_change_to_the_top_eV": -0.22, "rev-vdW-DF2_prefactor_over_the_top_at_300_°C_per_s": "1.5e+13", "log10_rate_constant_per_s": {"rev-vdW-DF2": [3.8, 5.5, 6.8], "r²SCAN+rVV10": [3.7, 5.4, 6.7], "optB88-vdW": [3.2, 5.0, 6.3], "RPBE": [4.3, 5.9, 7.1], "range": [1.1, 0.9, 0.8], "range_without_RPBE": [0.6, 0.5, 0.5]}}, "from_the_gas": {"about": "Of an ideal gas that is trapped at every collision, and then either leaves or takes this step, on 15 sites a nm². It assumes a free way to where the path begins, which may be a ready hole in the layer, so the real chance may be orders of magnitude lower.", "collisions_per_site_and_s_at_10_Pa": [5100.0, 4600.0, 4300.0], "log10_chance_per_collision_if_the_way_in_is_free": {"rev-vdW-DF2": [-0.1, -0.5, -1.2], "r²SCAN+rVV10": [0.0, 0.0, 0.0], "optB88-vdW": [-0.8, -1.6, -2.3], "RPBE": [-30.3, -26.1, -23.1], "range": [30.3, 26.1, 23.1], "range_without_RPBE": [0.8, 1.6, 2.3]}}}, "in_rev-vdW-DF2": {"apart": {"Ru(C2H5)Cp(CO)2*": "Ru to 2 Ru; C to 1 Ru; C to 3 Ru; O to 1 Ru"}, "along_the_path": {"before": {"eV_against_the_top_on_the_structures_mesh": -0.74, "parting_C11–H12_Å": 1.09, "bonded": "Ru to 2 Ru; C to 1 Ru (×2); O to 1 Ru"}, "top": {"eV_against_the_top_on_the_structures_mesh": 0.0, "parting_C11–H12_Å": 1.49, "bonded": "Ru to 2 Ru; C to 1 Ru (×3); H to 1 Ru"}, "after": {"eV_against_the_top_on_the_structures_mesh": -0.23, "parting_C11–H12_Å": 2.14, "bonded": "Ru to 2 Ru; C to 1 Ru (×3); H to 4 Ru"}}, "at_the_top": {"bonds_to_the_slab_Å": {"Ru1–Ru(s)": [2.75, 2.88], "C11–Ru(s)": [2.17], "H12–Ru(s)": [1.8], "C19–Ru(s)": [1.96], "C21–Ru(s)": [2.18]}, "own_bonds_Å": {"Ru1–C2": 2.19, "C2–C5": 1.52, "Ru1–C9": 2.33, "Ru1–C11": 2.27, "C9–C11": 1.44, "Ru1–C13": 2.28, "C11–C13": 1.45, "Ru1–C15": 2.24, "C13–C15": 1.42, "Ru1–C17": 2.27, "C9–C17": 1.42, "C15–C17": 1.44, "Ru1–C19": 2.02, "C19–O20": 1.23, "Ru1–C21": 1.96, "C21–O22": 1.19}, "bader_charge_e": -0.83, "bader_charges_e": {"Ru1": 0.73, "C2": -0.11, "C5": 0.03, "C9": -0.08, "C11": -0.25, "C13": -0.08, "C15": -0.1, "C17": -0.11, "C19": 0.56, "O20": -1.13, "C21": 0.71, "O22": -1.14}, "work_function_eV": {"the_layer_alone": 3.31, "with_it": 3.63}, "wavenumbers_cm-1": "844i 63 70 77 86 94 126 138 159 160 168 211 228 236 254 281 296 332 343 377 407 422 447 465 479 538 560 589 610 685 792 801 813 817 863 882 936 954 975 1008 1018 1040 1099 1160 1161 1164 1232 1271 1337 1350 1373 1384 1414 1443 1447 1506 1726 2908 2940 2977 2987 3016 3038 3125 3141 3152", "to_the_nearest_spectators_Å": ["O20–H(l) 2.31", "O22–H(l) 2.40", "H10–H(l) 2.62"], "structure_Å": "Ru1 0.00 0.00 2.24; C2 -0.79 -0.85 4.10; H3 0.07 -1.39 4.53; H4 -1.00 0.03 4.74; C5 -2.00 -1.77 4.07; H6 -2.89 -1.28 3.65; H7 -1.81 -2.69 3.50; H8 -2.27 -2.08 5.10; C9 1.25 1.96 2.15; H10 0.88 2.97 1.95; C11 1.69 1.04 1.13; H12 2.49 1.48 -0.05; C13 2.24 -0.08 1.86; H14 2.73 -0.95 1.40; C15 2.01 0.08 3.24; H16 2.29 -0.62 4.03; C17 1.38 1.36 3.43; H18 1.11 1.81 4.38; C19 -0.08 -1.92 1.64; O20 0.16 -3.07 2.03; C21 -1.84 0.67 2.17; O22 -2.85 0.98 2.72; Ru(s) -0.28 -1.25 -0.19; Ru(s) -1.53 1.06 0.04; Ru(s) 0.99 0.96 -0.92; H(l) -1.79 -3.51 0.87; H(l) -4.33 1.22 0.84; H(l) 0.37 5.32 0.91"}}, "notes": ["Ru(C2H5)Cp(CO)2* is bound differently on the clean face (Ru to 4 Ru; C to 1 Ru (×4); O to 1 Ru (×2); C to 3 Ru), so the two faces' values are of unlike states.", "In RPBE the reactant lies above the free molecule at this structure, so barriers and rates from that state mean little there."], "run_times": ["a search for a fragment's layers with the learned potential PET-MAD (170 atoms): 4,888 s on 16 vCPUs (AMD EPYC).", "anneals by molecular dynamics, and relaxations with a learned potential, and not DFT (130 atoms): 36 s on one shared H100.", "relaxations with a learned potential, and not DFT (130 atoms): 1 s on one shared H100.", "rev-vdW-DF2 relaxation of a slab in our DFT code, 4 runs (130 atoms): 143 to 229 s each on 16 vCPUs (AMD EPYC).", "rev-vdW-DF2 single point on a slab in our DFT code, with a search for lower electronic states, 4 runs (130 to 152 atoms): 102 to 2,881 s each on 16 vCPUs (AMD EPYC, Intel Xeon).", "a search for a fragment's poses with the learned potential PET-MAD (122 atoms): 2,779 s on 16 vCPUs (AMD EPYC).", "a search for a step's saddles with the learned potential PET-MAD, 2 runs (122 to 152 atoms): 801 to 2,210 s each on 16 vCPUs (AMD EPYC).", "a search for a fragment's poses among spectators with the learned potential PET-MAD (152 atoms): 1,958 s on 16 vCPUs (AMD EPYC).", "rev-vdW-DF2 search for a saddle and its ends in our DFT code, with the learned potential PET-MAD choosing the steps, 2 runs (152 atoms): 1,489 to 4,127 s each on 16 vCPUs (AMD EPYC).", "r²SCAN+rVV10 single point on a slab in our DFT code, with a search for lower electronic states, 2 runs (130 to 152 atoms): 450 to 470 s each on 16 vCPUs (AMD EPYC).", "optB88-vdW single point on a slab in our DFT code, with a search for lower electronic states, 2 runs (130 to 152 atoms): 119 to 338 s each on 16 vCPUs (AMD EPYC, Intel Xeon).", "RPBE single point on a slab in our DFT code, with a search for lower electronic states, 2 runs (130 to 152 atoms): 77 to 128 s each on 16 vCPUs (AMD EPYC).", "rev-vdW-DF2 force constants of an adsorbate by finite differences in our DFT code, 4 runs (152 atoms): 1,618 to 3,452 s each on 16 vCPUs (AMD EPYC, Intel Xeon)."]}